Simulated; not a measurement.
{"formula": "HfTi3Rh6", "space_group": "P2_1/m", "property": "relaxed structure and formation energy", "method": {"name": "r²SCAN", "program": "dft", "known_error": "On alloys and other crystals with few anions or none in our tests, it missed measured formation enthalpies by 0.05 eV per atom and volumes by 1.5% on average. Its competing phases and elements may have used any of our builds. Put on one zero, their energies agreed within 0.13 meV per atom in nine of ten, but about one magnetic run in fifty ended in another state."}, "notes": ["A learned potential took the relaxation's first steps, and DFT finished it. No distortion of lower symmetry was looked for, except any that an order of spins or orbitals brings, so the crystal may be unstable against one.", "The values with spin–orbit coupling rest on a further run, with no atom moved. All the others leave it out.", "The hull is built from a list of measured and predicted phases of these elements, in the same method. Most of those were relaxed by a learned potential and then loosely by DFT, which in a few left the potential's cell as it was.", "In our tests the cohesive energies of 22 transition metals missed by 0.4 eV per atom on average, and a compound carries its elements' errors in proportion.", "The states at the Fermi level are averaged over about 0.1 eV.", "A label such as Ti1 counts that element's sites, in the structure's order.", "The formation energy is relative to hcp Hf, ω-Ti (lower in r²SCAN than its usual form) and fcc Rh.", "Our list of phases has no other structure of this formula, so none was compared."], "structure": {"cell": {"a": 8.12, "b": 4.082, "c": 9.063, "beta": 96.53}, "sites": [["Hf", "2e", 0.0607, 0.25, 0.3787], ["Ti", "2e", 0.2448, 0.25, 0.0467], ["Ti", "2e", 0.4395, 0.25, 0.6044], ["Ti", "2e", 0.6622, 0.25, 0.1769], ["Rh", "2e", 0.1687, 0.25, 0.7236], ["Rh", "2e", 0.3885, 0.25, 0.3178], ["Rh", "2e", 0.5275, 0.25, 0.8941], ["Rh", "2e", 0.736, 0.25, 0.4843], ["Rh", "2e", 0.8403, 0.25, 0.7912], ["Rh", "2e", 0.9356, 0.25, 0.0863]], "relaxed_in": "r²SCAN", "before_relaxation": {"source": "a calculated one from the Alexandria database", "space_group": "P2_1/m", "cell": {"a": 8.2, "b": 4.103, "c": 9.11, "beta": 96.42}, "sites": [["Hf", "2e", 0.061, 0.25, 0.3792], ["Ti", "2e", 0.2455, 0.25, 0.0456], ["Ti", "2e", 0.4392, 0.25, 0.6041], ["Ti", "2e", 0.6624, 0.25, 0.1768], ["Rh", "2e", 0.1674, 0.25, 0.7223], ["Rh", "2e", 0.3882, 0.25, 0.318], ["Rh", "2e", 0.5271, 0.25, 0.894], ["Rh", "2e", 0.7374, 0.25, 0.4846], ["Rh", "2e", 0.8396, 0.25, 0.7914], ["Rh", "2e", 0.9368, 0.25, 0.0875]]}}, "values": {"formation_energy_eV_per_atom": -0.849, "energy_above_hull_meV_per_atom": 29, "cohesive_energy_eV_per_atom": 6.16, "band_gap_eV": 0.0, "states_at_fermi_level_per_eV_per_atom": 0.56, "unenhanced_sommerfeld_coefficient_mJ_per_K2_per_mol_of_atoms": 1.32, "density_g_per_cm3": 10.45, "volume_Å3_per_atom": 14.92, "magnetic_order": "none", "formation_energy_with_spin_orbit_eV_per_atom": -0.848, "band_gap_with_spin_orbit_eV": 0.0, "states_at_fermi_level_with_spin_orbit_per_eV_per_atom": 0.56, "dimensions_of_bonding": 3, "is_polar": false, "nearest_neighbours_Å": {"Ti–Rh": 2.45, "Hf–Rh": 2.73}, "neighbours": {"Hf": "10 Rh at 2.73 to 3.15 Å, 2 Hf at 3.24 Å and 3 Ti (1 at 3.50, 1 at 3.51 and 1 at 3.53 Å)", "Ti1": "10 Rh at 2.58 to 2.92 Å and 2 Ti at 3.03 Å", "Ti2": "8 Rh at 2.53 to 2.75 Å, 4 Ti at 3.02 Å and 1 Hf at 3.50 Å", "Ti3": "8 Rh at 2.45 to 2.78 Å and 4 Ti (2 at 3.02 and 2 at 3.03 Å)", "Rh1": "4 Ti (1 at 2.56, 2 at 2.57 and 1 at 2.92 Å), 6 Rh at 2.80 to 3.14 Å and 3 Hf (2 at 2.85 and 1 at 3.15 Å)", "Rh2": "5 Ti at 2.53 to 2.69 Å, 1 Hf at 2.78 Å and 7 Rh at 2.86 to 3.04 Å", "Rh3": "7 Ti at 2.59 to 2.81 Å and 6 Rh at 2.80 to 3.14 Å", "Rh4": "4 Ti (2 at 2.57, 1 at 2.75 and 1 at 2.78 Å), 6 Rh at 2.81 to 3.04 Å and 3 Hf (2 at 2.82 and 1 at 2.91 Å)", "Rh5": "2 Ti at 2.65 Å, 8 Rh at 2.70 to 2.87 Å and 2 Hf at 2.73 Å [cuboctahedron]", "Rh6": "4 Ti (1 at 2.45, 1 at 2.58 and 2 at 2.71 Å), 7 Rh at 2.70 to 2.87 Å and 1 Hf at 2.73 Å [cuboctahedron]"}, "lowest_mixture_of_other_formulas": [{"formula": "Ti3Rh4", "space_group": "P-1", "share_of_atoms": 0.467, "formation_energy_eV_per_atom": -0.841, "structure_is_from": "our own calculations"}, {"formula": "Hf2TiRh5", "space_group": "Pbam", "share_of_atoms": 0.4, "formation_energy_eV_per_atom": -0.936, "structure_is_by_analogy": true}, {"formula": "Ti3Rh5", "space_group": "Pbam", "share_of_atoms": 0.133, "formation_energy_eV_per_atom": -0.838, "structure_is_from": "the Materials Project"}], "energy_above_that_mixture_meV_per_atom": 29}, "notes_on_the_results": {"notes": ["No lower state came from starting with parallel or opposed spins."]}, "run_times": {"relaxation_and_ground_state": ["The learned potential PET-MAD, first guess at the structure, which DFT may not use (20 atoms): 12 s on 4 vCPUs (Intel Xeon).", "r²SCAN single point (20 atoms, 36 k-points, spin-polarised): 80 s on 4 vCPUs (Intel Xeon).", "r²SCAN single point, 13 runs: from 14 s (20 atoms, 108 k-points, light settings) to 1.7 min (40 atoms, 54 k-points, spin-polarised, light settings) on 16 vCPUs, summing to 7.4 min.", "r²SCAN relaxation (20 atoms, 140 k-points, 7 steps): 46 s on 16 vCPUs (Intel Xeon).", "r²SCAN single point with band energies (20 atoms, 150 k-points, bands at 222 k-points): 65 s on 16 vCPUs (Intel Xeon).", "r²SCAN single point with density of states (20 atoms, 72 k-points, 576-point k-mesh for the density of states): 26 s on 16 vCPUs (Intel Xeon).", "r²SCAN+SOC single point with density of states (20 atoms, 72 k-points, 576-point k-mesh for the density of states): 83 s on 16 vCPUs (AMD EPYC).", "Together these used 3.1 vCPU-hours."]}}